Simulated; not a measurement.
{"material": "amorphous SiO₂/largely crystalline HfO₂ with an oxide layer of 50% Ca and 50% Na", "family": "dipole layers between amorphous silica and largely crystalline hafnia", "design": {"dopant": "Na", "codopant": "Ca", "share": 50}, "added_cations_1e14_per_cm2": {"Ca": 3.63, "Na": 3.63}, "method": "Learned potentials made this structure. NEP89 quenched the two films, and PET-MAD relaxed them, and then, with every mass set to 25 u, melted the middle of the stack at 5000 K, held it at 3200 K for 4.5 ps, cooled it to 1400 K in 9 ps and then to 100 K, and relaxed it. r²SCAN in our DFT code at 500 eV (PAW, Γ point, dipole correction) then relaxed it for up to 12 steps, towards 0.12 eV/Å. Atoms tagged 0 stayed where the potentials put them, and those tagged 2 moved as one body. The undoped stacks' and crystalline oxides' values were calculated beforehand in our DFT code, with the same PAW files. A threshold shift is the vacuum step of a blank, which is the same stack with a layer of HfO₂, less this stack's.", "check_against_measurements": {"summary": "This method missed its check against measured shifts twice. At first, against the stack with no layer, only three of La, Al, Y, Mg and Sc had the right sign, where four were asked. The blank was brought in after that, and Ti, Ta, Sr and three lanthanides were tried, the last with Y standing in for them in the melt. Differences between layers were then 0.32 V off (root mean square), where 0.25 was allowed and predicting no change gives 0.44. Against the blank, ten of the 11 shifts were too negative, and two of the three measured as positive weren't reproduced. The most negative shift was about twice the largest reported for it, and for the four new elements with negative measured shifts, differences were no better than predicting none. So the check supports a large change's direction, and not its size. Most measured doses are unknown, and two values are inferred from abstracts. The other elements, and the gap, thickness and energy, are unchecked.", "properties": {"threshold shift": {"bar": "missed, with differences between layers 0.32 V off, where 0.25 was allowed and predicting no change gives 0.44, and two of three measured positive shifts not reproduced", "least_change_taken_as_resolved": "0.75 V"}}}, "limits": "There is no silicon channel, gate metal or fixed charge, and the layer was put at the interface by hand. The potentials have no explicit long-range electrostatics. PET-MAD's energies favour large dipoles more than r²SCAN's do, so it probably exaggerates differences between layers. The slab's free faces can set its gap. The melt's height is fixed by an assumed volume for each oxide, which the added thickness mostly repeats.", "zero_of_the_shifts": "The blank only adds HfO₂ to HfO₂, which should shift nothing, yet its vacuum step lies 0.26 ± 0.05 V from that of the stack with no layer, for an unknown cause. So the zero of these shifts is unsure by about that much, and those from the blank were mostly more negative than the measured ones.", "cells": 128, "threshold_shift_V": {"mean": -1.185, "standard_error": 0.087}, "added_thickness_angstrom": {"mean": 1.787, "standard_error": 0.027}, "slab_gap_r2SCAN_plus_HSE06_opening_eV": {"mean": 4.641, "standard_error": 0.045}, "energy_per_cation_from_crystalline_oxide_eV": {"mean": -0.98, "standard_error": 0.032}, "single_cells_shifts_V": [0.12, -2.24, -1.49, -2.06, -3.01, -0.64, -0.81, -1.95, -0.26, -1.94, -0.24, -1.41, -1.13, -0.22, -0.23, 0.16, -0.69, -0.97, 0.83, -0.34, -2.35, -1.58, -0.44, -2.41, -1.24, 1.19, -1.27, -0.01, -1.34, 0.57, -1.15, -0.99, -1.97, -1.1, -1.59, -1.9, -1.6, -0.22, -1.86, -1.07, -2.11, -1.04, -2.48, -3.53, -2.3, -1.03, 0.71, -0.75, -1.02, -0.84, -0.57, -1.21, -2.42, -0.48, -1.52, -0.9, 0.11, 1.05, -1.79, -1.31, -1.0, -0.76, -0.77, -0.84, -1.46, -2.33, -2.04, -2.58, -0.98, -1.69, -0.75, -2.22, -0.41, -1.16, -0.22, -1.52, -2.02, -2.05, -0.79, -1.75, -1.73, -0.99, 0.42, -1.72, 0.3, -0.52, -0.39, -2.65, -2.17, -1.45, -1.84, -2.38, -1.6, -1.84, -0.84, -1.81, -2.48, -3.25, -0.78, -0.86, -0.65, -2.11, 0.2, -1.55, -1.53, -0.46, -1.52, 0.02, -0.38, -2.39, -2.17, -3.41, -2.38, -1.38, -1.36, -2.72, -2.15, -1.43, -1.09, -0.17, -1.88, 0.36, 1.78, -0.05, -1.96, -0.73, -0.23, -0.09], "report": "Means over 128 cells, each ± its standard error. Learned potentials melted, quenched and relaxed them, and r²SCAN relaxed their middles further.\nThreshold shift from the blank: −1.18 ± 0.09 V. Single cells scatter by 0.98 V, with quartiles of −1.91, −1.19 and −0.51 V.\nThat is a dipole of −0.43 ± 0.03 D for each added cation, counted positive where the hafnia's side is positive.\nFrom the stack with no layer, the shift would be −0.92 ± 0.09 V. The check against measurements didn't settle which zero is better.\nFormal ionic charges on the same atoms, with no electronic screening, would give −1.25 ± 0.31 V from the blank.\nIn 4 of the cells, HSE06 at fixed atoms moves the shift by −0.02 ± 0.02 V. That isn't included.\nNo measured shift was compared for Ca.\nNo measured shift was compared for Na.\nCa: effective coordination number 4.7, with Ca–O bonds of 2.33 Å. Of its oxygens, 55% also bind Si and 58% Hf. Its depths have a standard deviation of 1.9 Å.\nNa: effective coordination number 4.1, with Na–O bonds of 2.38 Å. Of its oxygens, 66% also bind Si and 47% Hf. Its depths have a standard deviation of 2.6 Å.\nAgainst the stack with no layer, Si–O–Si bridges change by −1.5 ± 0.2 a cell, and oxygens on just one Si by +3.2 ± 0.3. Against the blank, whose HfO₂ itself opens about two bridges, they change by +0.5 ± 0.2 and −0.9 ± 0.4.\nThickness added to the stack with no layer: +1.79 ± 0.03 Å. The melt was held 1.83 Å taller, by an assumed 25.2 Å³ for each added cation with its oxygen, so this thickness mostly repeats an input.\nGap of the whole slab: 4.64 ± 0.05 eV, against 5.09 in the blank. It is r²SCAN's mean of 3.66 eV, plus the 0.98 eV that HSE06 adds in 4 of the cells.\nIn r²SCAN the highest filled state lies 94% on O, with 26% in the two unmelted outer layers. In r²SCAN the lowest empty state lies 55% on O, 26% on Hf, 13% on Si, with 63% in the two unmelted outer layers. A state's shares are as our DFT code divides it among the atoms, and another division would give other shares.\nEnergy to take in a cation from CaO (space group 225, relaxed in r²SCAN in VASP) and Na₂O (space group 225, relaxed in r²SCAN in VASP): −0.98 ± 0.03 eV. It includes what the fast quench leaves in the glass.\nr²SCAN's root mean square force on the melted atoms was 0.26 eV/Å before it relaxed them. The largest force left in a cell has a median of 0.10 eV/Å, and is at most 3.05.", "run_times": ["melt and quench of 2 cells with the learned potential PET-MAD, 64 runs (158 atoms): 2,185 to 5,118 s each on 4 vCPUs (AMD EPYC, Intel Xeon).", "r²SCAN relaxation in our DFT code, 128 runs (158 atoms): 114 to 1,376 s each on 16 vCPUs (AMD EPYC, Intel Xeon).", "HSE06 single point in our DFT code, 4 runs (158 atoms): 381 to 628 s each on 16 vCPUs (AMD EPYC)."]}